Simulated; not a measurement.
{"material": "amorphous Al₃₈Nb₁₁Te₅₁ oxide", "family": "optical oxide films and glasses", "design": {"base": "Te", "second": "Al", "second_percent": 38, "third": "Nb", "third_percent": 11, "fourth": null, "fourth_percent": 0}, "nominal_atomic_percent": {"Al": 13.26, "Nb": 3.84, "O": 65.1, "Te": 17.8}, "method": "One cell of this glass, which learned potentials quenched from the melt and DFT then relaxed. One cell's values scatter about the glass's. Springs kept the hot anions from pairing. So fast a quench leaves more disorder than a real glass has, and the composition may really crystallise or unmix. VASP then calculated the cells in r²SCAN+rVV10 at one k-point, without spin. A cell counts as relaxed if no force is over 0.15 eV/Å. A learned potential proposes how the ions follow a strain or a field, and directions in which it slides are pinned. That can leave one cell's modulus a fifth too high. The moduli are Voigt's averages, an upper bound. Neighbours are counted within 1.32 times the cation's usual distance to its three nearest anions, and their means are over the cations. The mean bond length averages each kind of bond's median. The formation energy is from the elements' crystals and molecules, whose runs had their own cutoff and k-meshes, with no correction. The electrons' responses are plain r²SCAN's. The spectrum is of independent electrons on a finer mesh, with the empty bands raised by HSE06's shift. Tauc's line is fitted where α is 30,000 to 200,000 per cm, and no gap is given where it ends well below the cells' lowest transitions. The index is at 633 nm, from ε∞ in a finite field, with that spectrum's dispersion.", "check_against_measurements": {"summary": "Against measurements on dense films and bulk glasses of oxides and oxynitrides, this method's mean error, and its root-mean-square error in a change, were: density 1% low and 5% (45 cases); Young's modulus 18% low and 21% (29 cases); index 1% high and 3% (34 cases); dielectric constant κ 3% low and 37% (76 cases); Tauc gap 13% low and 23% (31 cases, and 1 with no value). Over amorphous materials of all sorts, they were 1% high and 2% for 50 bond lengths, and 1% high and 13% for 53 coordination numbers. No formation energy or thermal conductivity was compared.", "properties": {"density": {"bar": "met", "least_change_taken_as_resolved": "12%"}, "Young's modulus": {"bar": "missed, with an error in a change of 21% (23% among films), against a bar of 11% and 64% for predicting no change", "least_change_taken_as_resolved": "26%"}, "refractive index": {"bar": "missed, with an error in a change of 4.1% among films, against a bar of 3.5% and 19% for predicting no change", "least_change_taken_as_resolved": "7%"}, "dielectric constant κ": {"bar": "missed, with an error in a change of 37% (45% among films), against a bar of 15% and 90% for predicting no change", "least_change_taken_as_resolved": "57%"}, "Tauc gap": {"bar": "missed, with an error in a change of 23%, against a bar of 9% and 39% for predicting no change", "least_change_taken_as_resolved": "26%"}, "mean bond length": {"bar": "missed, with an error in a change of 2.7% among films, against a bar of 2% and 22% for predicting no change", "least_change_taken_as_resolved": "4%"}, "mean coordination number": {"bar": "missed, with an error in a change of 13% (15% among films), against a bar of 10% and 69% for predicting no change", "least_change_taken_as_resolved": "17%"}}}, "atoms_in_the_cell": {"Al": 14, "Nb": 4, "O": 67, "Te": 18}, "density_g_per_cm3": 4.66, "youngs_modulus_gpa": 66.592, "mean_coordination": 4.444, "mean_bond_length_angstrom": 1.892, "formation_energy_ev_per_atom": -2.065, "bulk_modulus_gpa": 44.824, "shear_modulus_gpa": 26.586, "failures": [], "structure_from_the_learned_potential": {"cubic_cell_side_angstrom": 11.281, "positions_angstrom": {"Al": [[2.958, 3.385, 4.365], [7.338, 3.471, 0.709], [7.068, 11.279, 8.844], [7.789, 3.504, 7.634], [9.292, 0.876, 11.28], [5.177, 7.485, 1.723], [5.101, 4.257, 6.696], [5.569, 4.002, 3.596], [3.336, 1.942, 6.926], [9.387, 4.083, 10.305], [2.956, 5.136, 2.248], [4.21, 11.063, 9.185], [10.401, 7.475, 2.149], [0.641, 5.568, 4.515]], "Nb": [[9.966, 3.045, 4.461], [2.904, 9.422, 1.039], [10.105, 9.722, 8.791], [0.231, 3.322, 1.341]], "O": [[10.241, 10.827, 7.228], [9.019, 11.073, 1.393], [1.676, 4.47, 1.301], [6.13, 10.945, 4.134], [9.31, 3.393, 8.689], [3.32, 11.122, 10.731], [1.156, 6.438, 5.971], [4.382, 4.114, 5.1], [11.061, 1.467, 0.591], [9.009, 1.69, 3.376], [4.148, 5.263, 10.005], [6.195, 5.631, 4.093], [3.98, 3.352, 7.698], [5.447, 1.132, 8.981], [2.318, 8.826, 5.896], [10.729, 8.485, 10.209], [0.951, 9.605, 8.505], [2.145, 2.412, 5.691], [2.611, 8.779, 2.624], [6.553, 6.585, 1.15], [8.226, 9.721, 8.7], [5.442, 8.609, 5.725], [5.853, 2.245, 3.818], [2.245, 1.869, 0.897], [0.481, 2.323, 3.373], [7.97, 4.873, 11.097], [3.684, 9.75, 8.074], [9.705, 7.819, 7.588], [8.034, 5.335, 7.451], [9.309, 6.833, 0.957], [10.978, 4.032, 11.027], [4.762, 8.817, 0.594], [9.46, 8.665, 3.114], [8.127, 1.252, 8.069], [5.726, 8.509, 3.057], [9.788, 5.846, 9.597], [2.78, 6.948, 8.027], [2.114, 4.912, 3.849], [7.656, 8.914, 0.319], [10.171, 11.256, 9.914], [0.589, 7.453, 1.221], [10.29, 4.034, 2.555], [8.751, 2.585, 0.091], [6.997, 4.059, 2.328], [8.268, 9.406, 5.563], [4.556, 1.058, 5.986], [3.02, 1.769, 3.5], [1.204, 10.451, 0.795], [11.091, 4.269, 5.26], [5.742, 10.12, 9.77], [5.88, 2.729, 0.13], [9.048, 2.703, 6.322], [6.462, 3.753, 8.912], [4.087, 3.827, 2.597], [8.591, 6.777, 5.116], [8.433, 4.183, 4.503], [3.803, 6.524, 1.89], [11.034, 10.907, 3.501], [7.647, 0.257, 10.578], [10.838, 1.438, 5.511], [10.931, 6.711, 3.656], [2.818, 0.827, 8.217], [2.386, 8.226, 10.738], [6.41, 10.618, 7.224], [6.485, 3.211, 6.406], [5.128, 5.914, 7.325], [3.819, 10.949, 2.115]], "Te": [[4.512, 6.701, 8.954], [3.978, 1.569, 1.892], [9.971, 1.56, 7.62], [7.009, 8.871, 6.915], [6.431, 10.306, 0.288], [7.912, 5.597, 3.354], [1.061, 0.865, 4.441], [2.907, 7.048, 6.091], [4.975, 2.943, 9.7], [9.797, 8.19, 4.993], [2.1, 10.346, 7.247], [1.38, 0.614, 10.898], [6.332, 1.331, 5.396], [9.806, 5.891, 7.707], [4.782, 9.64, 4.196], [7.848, 6.885, 11.085], [9.128, 11.072, 3.239], [0.79, 7.215, 10.656]]}}, "structure_relaxed_by_dft": {"cubic_cell_side_angstrom": 11.364, "positions_angstrom": {"Al": [[3.006, 3.392, 4.363], [7.384, 3.494, 0.705], [7.117, 0.02, 8.921], [7.855, 3.511, 7.703], [9.347, 0.891, 11.353], [5.178, 7.552, 1.744], [5.165, 4.249, 6.711], [5.606, 4.005, 3.607], [3.395, 1.945, 6.935], [9.433, 4.135, 10.388], [2.969, 5.165, 2.281], [4.238, 11.175, 9.258], [10.462, 7.507, 2.173], [0.665, 5.611, 4.545]], "Nb": [[10.064, 3.04, 4.512], [2.928, 9.546, 1.019], [10.177, 9.81, 8.839], [0.199, 3.345, 1.37]], "O": [[10.273, 10.949, 7.296], [9.098, 11.205, 1.415], [1.661, 4.482, 1.371], [6.2, 11.012, 4.167], [9.378, 3.409, 8.776], [3.333, 11.296, 10.797], [1.187, 6.482, 6.0], [4.434, 4.096, 5.125], [11.125, 1.502, 0.55], [9.051, 1.665, 3.474], [4.282, 5.315, 10.028], [6.269, 5.602, 4.152], [4.047, 3.348, 7.719], [5.499, 1.147, 9.056], [2.394, 8.851, 6.008], [10.815, 8.576, 10.268], [0.942, 9.728, 8.535], [2.206, 2.4, 5.685], [2.601, 8.831, 2.56], [6.567, 6.657, 1.165], [8.279, 9.838, 8.761], [5.538, 8.708, 5.787], [5.909, 2.253, 3.849], [2.2, 1.899, 0.898], [0.476, 2.328, 3.395], [8.021, 4.919, 11.211], [3.694, 9.816, 8.194], [9.723, 7.881, 7.686], [8.103, 5.346, 7.518], [9.325, 6.902, 1.001], [10.996, 4.113, 11.18], [4.784, 8.901, 0.619], [9.534, 8.694, 3.163], [8.167, 1.302, 8.159], [5.751, 8.541, 3.104], [9.81, 5.88, 9.659], [2.869, 6.93, 8.06], [2.143, 4.932, 3.897], [7.677, 8.985, 0.3], [10.208, 11.329, 9.984], [0.537, 7.55, 1.205], [10.317, 4.012, 2.593], [8.794, 2.604, 0.075], [7.036, 4.069, 2.337], [8.339, 9.421, 5.617], [4.638, 1.075, 6.011], [3.01, 1.785, 3.467], [1.208, 10.582, 0.766], [11.153, 4.321, 5.26], [5.776, 10.222, 9.855], [5.93, 2.774, 0.085], [9.15, 2.703, 6.397], [6.516, 3.749, 8.965], [4.099, 3.847, 2.64], [8.689, 6.775, 5.153], [8.482, 4.147, 4.545], [3.834, 6.545, 1.919], [11.086, 11.009, 3.536], [7.694, 0.252, 10.669], [10.98, 1.472, 5.557], [11.03, 6.735, 3.666], [2.883, 0.82, 8.225], [2.351, 8.351, 10.828], [6.485, 10.721, 7.282], [6.558, 3.196, 6.455], [5.212, 5.913, 7.327], [3.807, 11.072, 2.091]], "Te": [[4.626, 6.721, 8.938], [3.938, 1.587, 1.85], [10.013, 1.581, 7.73], [7.093, 8.979, 7.006], [6.476, 10.385, 0.279], [7.978, 5.556, 3.412], [1.064, 0.871, 4.457], [2.937, 7.067, 6.132], [5.03, 2.959, 9.748], [9.853, 8.212, 5.021], [2.155, 10.416, 7.306], [1.372, 0.656, 10.962], [6.402, 1.351, 5.414], [9.848, 5.957, 7.779], [4.88, 9.699, 4.259], [7.875, 6.928, 11.212], [9.191, 11.156, 3.256], [0.782, 7.322, 10.743]]}}, "run_times": ["melt and quench on the learned potential PET-MAD-S 1.6 (with VASP's single points, to correct its pressure), 6 runs (97 to 103 atoms): 7,040 to 8,413 s each on 4 vCPUs (AMD EPYC).", "r²SCAN+rVV10 relaxation in VASP, 6 runs (97 to 103 atoms): 394 to 652 s each on 16 vCPUs (AMD EPYC, Intel Xeon).", "r²SCAN response to a field in VASP, 4 runs (98 to 103 atoms): 897 to 2,662 s each on 16 vCPUs (AMD EPYC, Intel Xeon).", "r²SCAN+rVV10 force constants in VASP, 4 runs (98 to 103 atoms): 694 to 852 s each on 16 vCPUs (AMD EPYC).", "r²SCAN+rVV10 elastic constants in VASP, 6 runs (97 to 103 atoms): 616 to 1,118 s each on 16 vCPUs (AMD EPYC, Intel Xeon).", "HSE06 levels in VASP, 4 runs (98 to 103 atoms): 165 to 258 s each on 16 vCPUs (AMD EPYC, Intel Xeon).", "r²SCAN optical spectrum in VASP, 4 runs (98 to 103 atoms): 518 to 985 s each on 16 vCPUs (AMD EPYC, Intel Xeon)."]}